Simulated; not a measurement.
{"material": "amorphous InYO₃ on GaN", "family": "amorphous insulators on GaN and silicon carbide", "design": {"channel": "GaN", "host": "Y", "guest": "In", "share": 0.5, "nitrogen": 0}, "what": "one periodic stack of amorphous InYO₃ and GaN(0001), with two interfaces", "formula": "Ga120In22Y22H18N120O75", "method": "Quenched from the melt with the learned potential PET-MAD, and partly relaxed in r²SCAN with the channel's inner planes held. The barriers use this stack's line-up, HSE06 edges for the channel, and dielectric-dependent PBE0 edges for the vibrating glass. The channel is two mirrored halves, whose backs are capped with hydrogen and face each other across a gap.", "check_against_measurements": {"summary": "Barriers for holes were compared with 18 photoemission values from three groups, mostly of simple oxides on GaN. A change of insulator within one group's values was 0.63 eV off, against 1.03 eV for predicting no change, but among the metal oxides alone it was hardly better than predicting no change. Barriers for electrons failed the same check (1.6 eV off, no better than no change), and oxynitrides, the interface's own dipole and the other properties are unchecked.", "properties": {"barrier for holes": {"bar": "missed, with an error in a change of 0.63 eV, where 0.5 was allowed and predicting no change gives 1.03", "least_change_taken_as_resolved": "0.65 eV"}}, "failed": {"barrier for electrons": "an error in a change of 1.63 eV, against a bar of 0.50 and 1.60 for predicting no change"}}, "known_limit": "Against 12 measured cases on GaN and SiC, ten of this method's conduction edges were within about 0.8 eV, as often high as low. MgO's was about 3 eV too low, and that of an oxide of Al and Ti 1.5 eV too high. So a change in the barrier for electrons between insulators was no better than predicting none.", "caveats": ["By our own rule, a cell is partly crystallised if its cations' strongest Bragg peak is over half a perfect crystal's. Glassy ones have 0.15 to 0.4 of it, and some lie between.", "The hybrid's gaps of these glasses can miss those of real films by about 2 eV either way. Silica's is 9.9 eV against a measured 8.9 (Afanas'ev and Stesmans, 2000), and MgO's barriers on GaN are 2.3 eV for holes and 0.1 for electrons, against a measured 1.2 and 2.8 (Supardan and colleagues, 2019)."], "quench_ps": 13.8, "partly_crystallised": false, "strongest_bragg_peak_of_the_cations": 0.304, "barriers_ev": {"electrons": -0.518, "holes": 1.377}, "r2scan_gap_at_one_k_point_ev": 1.707, "largest_force_left_ev_angstrom": 0.101, "structure_from_learned_potential": {"lattice_angstrom": [[9.567, 5.524, 0.0], [-9.567, 5.524, 0.0], [0.0, 0.0, 46.976]], "sites_fractional": [["Ga", 0.0052, 0.5036, 0.5991], ["Ga", 0.1691, 0.8327, 0.5948], ["Ga", 0.0025, 0.9981, 0.5942], ["Ga", 0.1707, 0.3353, 0.5984], ["Ga", 0.3424, 0.6673, 0.5989], ["Ga", 0.3329, 0.161, 0.5956], ["Ga", 0.5007, 0.495, 0.5975], ["Ga", 0.6672, 0.8349, 0.5995], ["Ga", 0.4958, 0.9953, 0.5988], ["Ga", 0.6771, 0.3371, 0.6004], ["Ga", 0.8335, 0.6721, 0.598], ["Ga", 0.8353, 0.1659, 0.5905], ["N", 0.1732, 0.6642, 0.5838], ["N", 0.3363, 0.9988, 0.582], ["N", 0.1693, 0.1694, 0.583], ["N", 0.3357, 0.4979, 0.5836], ["N", 0.5041, 0.8348, 0.584], ["N", 0.5056, 0.3295, 0.5845], ["N", 0.665, 0.6679, 0.5845], ["N", 0.8316, 0.9975, 0.5829], ["N", 0.6668, 0.1658, 0.5849], ["N", 0.8377, 0.504, 0.585], ["N", 0.0001, 0.8315, 0.5819], ["N", 0.0023, 0.3347, 0.5843], ["Ga", 0.1681, 0.6659, 0.5424], ["Ga", 0.3339, 0.9998, 0.5414], ["Ga", 0.1676, 0.1679, 0.5418], ["Ga", 0.334, 0.5003, 0.5424], ["Ga", 0.5003, 0.8333, 0.5427], ["Ga", 0.5013, 0.3332, 0.5427], ["Ga", 0.6664, 0.667, 0.5427], ["Ga", 0.832, 0.9976, 0.541], ["Ga", 0.6642, 0.1666, 0.5421], ["Ga", 0.8338, 0.5006, 0.543], ["Ga", 0.9997, 0.8321, 0.5412], ["Ga", 0.0024, 0.3357, 0.5417], ["N", 0.0, 0.5, 0.5284], ["N", 0.1667, 0.8333, 0.5284], ["N", 0.0, 0.0, 0.5284], ["N", 0.1667, 0.3333, 0.5284], ["N", 0.3333, 0.6667, 0.5284], ["N", 0.3333, 0.1667, 0.5284], ["N", 0.5, 0.5, 0.5284], ["N", 0.6667, 0.8333, 0.5284], ["N", 0.5, 0.0, 0.5284], ["N", 0.6667, 0.3333, 0.5284], ["N", 0.8333, 0.6667, 0.5284], ["N", 0.8333, 0.1667, 0.5284], ["Ga", 0.0, 0.5, 0.4867], ["Ga", 0.1667, 0.8333, 0.4867], ["Ga", 0.0, 0.0, 0.4867], ["Ga", 0.1667, 0.3333, 0.4867], ["Ga", 0.3333, 0.6667, 0.4867], ["Ga", 0.3333, 0.1667, 0.4867], ["Ga", 0.5, 0.5, 0.4867], ["Ga", 0.6667, 0.8333, 0.4867], ["Ga", 0.5, 0.0, 0.4867], ["Ga", 0.6667, 0.3333, 0.4867], ["Ga", 0.8333, 0.6667, 0.4867], ["Ga", 0.8333, 0.1667, 0.4867], ["N", 0.1667, 0.6667, 0.4731], ["N", 0.3333, 1.0, 0.4731], ["N", 0.1667, 0.1667, 0.4731], ["N", 0.3333, 0.5, 0.4731], ["N", 0.5, 0.8333, 0.4731], ["N", 0.5, 0.3333, 0.4731], ["N", 0.6667, 0.6667, 0.4731], ["N", 0.8333, 1.0, 0.4731], ["N", 0.6667, 0.1667, 0.4731], ["N", 0.8333, 0.5, 0.4731], ["N", 0.0, 0.8333, 0.4731], ["N", 1.0, 0.3333, 0.4731], ["Ga", 0.1667, 0.6667, 0.4314], ["Ga", 0.3333, 1.0, 0.4314], ["Ga", 0.1667, 0.1667, 0.4314], ["Ga", 0.3333, 0.5, 0.4314], ["Ga", 0.5, 0.8333, 0.4314], ["Ga", 0.5, 0.3333, 0.4314], ["Ga", 0.6667, 0.6667, 0.4314], ["Ga", 0.8333, 1.0, 0.4314], ["Ga", 0.6667, 0.1667, 0.4314], ["Ga", 0.8333, 0.5, 0.4314], ["Ga", 0.0, 0.8333, 0.4314], ["Ga", 1.0, 0.3333, 0.4314], ["N", 0.0, 0.5, 0.4178], ["N", 0.1667, 0.8333, 0.4178], ["N", 0.0, 0.0, 0.4178], ["N", 0.1667, 0.3333, 0.4178], ["N", 0.3333, 0.6667, 0.4178], ["N", 0.3333, 0.1667, 0.4178], ["N", 0.5, 0.5, 0.4178], ["N", 0.6667, 0.8333, 0.4178], ["N", 0.5, 0.0, 0.4178], ["N", 0.6667, 0.3333, 0.4178], ["N", 0.8333, 0.6667, 0.4178], ["N", 0.8333, 0.1667, 0.4178], ["Ga", 0.0, 0.5, 0.3761], ["Ga", 0.1667, 0.8333, 0.3761], ["Ga", 0.0, 0.0, 0.3761], ["Ga", 0.1667, 0.3333, 0.3761], ["Ga", 0.3333, 0.6667, 0.3761], ["Ga", 0.3333, 0.1667, 0.3761], ["Ga", 0.5, 0.5, 0.3761], ["Ga", 0.6667, 0.8333, 0.3761], ["Ga", 0.5, 0.0, 0.3761], ["Ga", 0.6667, 0.3333, 0.3761], ["Ga", 0.8333, 0.6667, 0.3761], ["Ga", 0.8333, 0.1667, 0.3761], ["N", 0.1667, 0.6667, 0.3625], ["N", 0.3333, 1.0, 0.3625], ["N", 0.1667, 0.1667, 0.3625], ["N", 0.3333, 0.5, 0.3625], ["N", 0.5, 0.8333, 0.3625], ["N", 0.5, 0.3333, 0.3625], ["N", 0.6667, 0.6667, 0.3625], ["N", 0.8333, 1.0, 0.3625], ["N", 0.6667, 0.1667, 0.3625], ["N", 0.8333, 0.5, 0.3625], ["N", 0.0, 0.8333, 0.3625], ["N", 1.0, 0.3333, 0.3625], ["H", 0.3333, 1.0, 0.3408], ["H", 0.1667, 0.1667, 0.3408], ["H", 0.3333, 0.5, 0.3408], ["H", 0.5, 0.8333, 0.3408], ["H", 0.6667, 0.6667, 0.3408], ["H", 0.6667, 0.1667, 0.3408], ["H", 0.8333, 0.5, 0.3408], ["H", 0.0, 0.8333, 0.3408], ["H", 1.0, 0.3333, 0.3408], ["Ga", 0.9946, 0.5035, 0.9976], ["Ga", 0.1673, 0.8357, 0.0012], ["Ga", 0.9998, 0.0089, 0.9993], ["Ga", 0.162, 0.3371, 0.9983], ["Ga", 0.3286, 0.6664, 0.9988], ["Ga", 0.3326, 0.1672, 0.0004], ["Ga", 0.4985, 0.4984, 0.9997], ["Ga", 0.6662, 0.8327, 0.0005], ["Ga", 0.4977, 0.9991, 0.9999], ["Ga", 0.6653, 0.3342, 0.9992], ["Ga", 0.83, 0.6689, 0.0008], ["Ga", 0.8309, 0.1679, 0.9997], ["N", 0.1625, 0.6653, 0.0132], ["N", 0.3339, 0.0019, 0.0142], ["N", 0.1675, 0.173, 0.0132], ["N", 0.3309, 0.5007, 0.0128], ["N", 0.4972, 0.8325, 0.0133], ["N", 0.4996, 0.334, 0.0138], ["N", 0.6624, 0.6655, 0.0141], ["N", 0.831, 0.0019, 0.0137], ["N", 0.6639, 0.1667, 0.0133], ["N", 0.8302, 0.5013, 0.0135], ["N", 0.9993, 0.8385, 0.0134], ["N", 0.9966, 0.3367, 0.0127], ["Ga", 0.1659, 0.6657, 0.0547], ["Ga", 0.3339, 0.0005, 0.0554], ["Ga", 0.1669, 0.1679, 0.0548], ["Ga", 0.3329, 0.5, 0.0545], ["Ga", 0.4994, 0.833, 0.0548], ["Ga", 0.5005, 0.3337, 0.055], ["Ga", 0.666, 0.6662, 0.0553], ["Ga", 0.8333, 0.0003, 0.0551], ["Ga", 0.6664, 0.1668, 0.0548], ["Ga", 0.8333, 0.4999, 0.0548], ["Ga", 0.9999, 0.8343, 0.0549], ["Ga", 0.9999, 0.3342, 0.0544], ["N", 0.0, 0.5, 0.0689], ["N", 0.1667, 0.8333, 0.0689], ["N", 0.0, 0.0, 0.0689], ["N", 0.1667, 0.3333, 0.0689], ["N", 0.3333, 0.6667, 0.0689], ["N", 0.3333, 0.1667, 0.0689], ["N", 0.5, 0.5, 0.0689], ["N", 0.6667, 0.8333, 0.0689], ["N", 0.5, 0.0, 0.0689], ["N", 0.6667, 0.3333, 0.0689], ["N", 0.8333, 0.6667, 0.0689], ["N", 0.8333, 0.1667, 0.0689], ["Ga", 0.0, 0.5, 0.1106], ["Ga", 0.1667, 0.8333, 0.1106], ["Ga", 0.0, 0.0, 0.1106], ["Ga", 0.1667, 0.3333, 0.1106], ["Ga", 0.3333, 0.6667, 0.1106], ["Ga", 0.3333, 0.1667, 0.1106], ["Ga", 0.5, 0.5, 0.1106], ["Ga", 0.6667, 0.8333, 0.1106], ["Ga", 0.5, 0.0, 0.1106], ["Ga", 0.6667, 0.3333, 0.1106], ["Ga", 0.8333, 0.6667, 0.1106], ["Ga", 0.8333, 0.1667, 0.1106], ["N", 0.1667, 0.6667, 0.1242], ["N", 0.3333, 1.0, 0.1242], ["N", 0.1667, 0.1667, 0.1242], ["N", 0.3333, 0.5, 0.1242], ["N", 0.5, 0.8333, 0.1242], ["N", 0.5, 0.3333, 0.1242], ["N", 0.6667, 0.6667, 0.1242], ["N", 0.8333, 1.0, 0.1242], ["N", 0.6667, 0.1667, 0.1242], ["N", 0.8333, 0.5, 0.1242], ["N", 0.0, 0.8333, 0.1242], ["N", 1.0, 0.3333, 0.1242], ["Ga", 0.1667, 0.6667, 0.1659], ["Ga", 0.3333, 1.0, 0.1659], ["Ga", 0.1667, 0.1667, 0.1659], ["Ga", 0.3333, 0.5, 0.1659], ["Ga", 0.5, 0.8333, 0.1659], ["Ga", 0.5, 0.3333, 0.1659], ["Ga", 0.6667, 0.6667, 0.1659], ["Ga", 0.8333, 1.0, 0.1659], ["Ga", 0.6667, 0.1667, 0.1659], ["Ga", 0.8333, 0.5, 0.1659], ["Ga", 0.0, 0.8333, 0.1659], ["Ga", 1.0, 0.3333, 0.1659], ["N", 0.0, 0.5, 0.1795], ["N", 0.1667, 0.8333, 0.1795], ["N", 0.0, 0.0, 0.1795], ["N", 0.1667, 0.3333, 0.1795], ["N", 0.3333, 0.6667, 0.1795], ["N", 0.3333, 0.1667, 0.1795], ["N", 0.5, 0.5, 0.1795], ["N", 0.6667, 0.8333, 0.1795], ["N", 0.5, 0.0, 0.1795], ["N", 0.6667, 0.3333, 0.1795], ["N", 0.8333, 0.6667, 0.1795], ["N", 0.8333, 0.1667, 0.1795], ["Ga", 0.0, 0.5, 0.2211], ["Ga", 0.1667, 0.8333, 0.2211], ["Ga", 0.0, 0.0, 0.2211], ["Ga", 0.1667, 0.3333, 0.2211], ["Ga", 0.3333, 0.6667, 0.2211], ["Ga", 0.3333, 0.1667, 0.2211], ["Ga", 0.5, 0.5, 0.2211], ["Ga", 0.6667, 0.8333, 0.2211], ["Ga", 0.5, 0.0, 0.2211], ["Ga", 0.6667, 0.3333, 0.2211], ["Ga", 0.8333, 0.6667, 0.2211], ["Ga", 0.8333, 0.1667, 0.2211], ["N", 0.1667, 0.6667, 0.2348], ["N", 0.3333, 1.0, 0.2348], ["N", 0.1667, 0.1667, 0.2348], ["N", 0.3333, 0.5, 0.2348], ["N", 0.5, 0.8333, 0.2348], ["N", 0.5, 0.3333, 0.2348], ["N", 0.6667, 0.6667, 0.2348], ["N", 0.8333, 1.0, 0.2348], ["N", 0.6667, 0.1667, 0.2348], ["N", 0.8333, 0.5, 0.2348], ["N", 0.0, 0.8333, 0.2348], ["N", 1.0, 0.3333, 0.2348], ["H", 0.3333, 1.0, 0.2565], ["H", 0.1667, 0.1667, 0.2565], ["H", 0.3333, 0.5, 0.2565], ["H", 0.5, 0.8333, 0.2565], ["H", 0.6667, 0.6667, 0.2565], ["H", 0.6667, 0.1667, 0.2565], ["H", 0.8333, 0.5, 0.2565], ["H", 0.0, 0.8333, 0.2565], ["H", 1.0, 0.3333, 0.2565], ["O", 0.1692, 0.3404, 0.6379], ["O", 0.6958, 0.3358, 0.6398], ["Y", 0.4468, 0.3577, 0.7912], ["In", 0.1995, 0.7898, 0.8422], ["O", 0.668, 0.0795, 0.7705], ["Y", 0.539, 0.0503, 0.8098], ["O", 0.8316, 0.6784, 0.9618], ["O", 0.3896, 0.0144, 0.9068], ["In", 0.3566, 0.1312, 0.8737], ["O", 0.2949, 0.9501, 0.7316], ["O", 0.4501, 0.7156, 0.7829], ["O", 0.5507, 0.3098, 0.9007], ["In", 0.2804, 0.562, 0.8729], ["O", 0.6657, 0.8264, 0.9611], ["In", 0.1539, 0.1628, 0.6551], ["O", 0.1657, 0.281, 0.7292], ["In", 0.9241, 0.7701, 0.8774], ["O", 0.6158, 0.9298, 0.8315], ["Y", 0.9721, 0.3382, 0.9336], ["O", 0.799, 0.3423, 0.836], ["Y", 0.1179, 0.0337, 0.7203], ["O", 0.3886, 0.5009, 0.9047], ["O", 0.5101, 0.8193, 0.9153], ["O", 0.9907, 0.0113, 0.6321], ["O", 0.1628, 0.8343, 0.6327], ["O", 0.3271, 0.6719, 0.9595], ["O", 0.8623, 0.402, 0.9036], ["In", 0.8843, 0.7726, 0.7783], ["O", 0.731, 0.5789, 0.8751], ["O", 0.1756, 0.5736, 0.8315], ["O", 0.085, 0.3706, 0.8793], ["O", 0.0523, 0.9911, 0.7895], ["Y", 0.9969, 0.6782, 0.6587], ["O", 0.2256, 0.6219, 0.7475], ["Y", 0.7905, 0.3366, 0.7728], ["In", 0.2333, 0.5625, 0.7891], ["In", 0.4998, 0.1699, 0.9379], ["O", 0.7022, 0.7377, 0.6912], ["O", 0.4901, 0.49, 0.96], ["O", 0.8929, 0.5846, 0.7014], ["In", 0.9744, 0.2246, 0.7084], ["O", 0.0093, 0.0283, 0.9602], ["Y", 0.54, 0.9214, 0.8745], ["O", 0.0219, 0.4231, 0.6969], ["O", 0.7148, 0.765, 0.756], ["O", 0.518, 0.1115, 0.6867], ["In", 0.7249, 0.9542, 0.7494], ["In", 0.5131, 0.4776, 0.8693], ["O", 0.3434, 0.1754, 0.9613], ["In", 0.372, 0.3638, 0.7163], ["Y", 0.1141, 0.7021, 0.7232], ["Y", 0.4437, 0.6726, 0.7374], ["O", 0.9311, 0.0818, 0.7431], ["O", 0.5774, 0.4168, 0.6974], ["In", 0.4912, 0.6563, 0.9403], ["In", 0.008, 0.8585, 0.9465], ["O", 0.8248, 0.5539, 0.7788], ["O", 0.9212, 0.9574, 0.8733], ["In", 0.0712, 0.1744, 0.8761], ["Y", 0.7164, 0.5931, 0.7231], ["O", 0.9955, 0.07, 0.6867], ["In", 0.8689, 0.8733, 0.6638], ["Y", 0.7841, 0.5415, 0.8282], ["O", 0.8272, 0.1671, 0.9601], ["Y", 0.503, 0.2942, 0.6595], ["Y", 0.2986, 0.8159, 0.9301], ["In", 0.6991, 0.2647, 0.8784], ["O", 0.0006, 0.735, 0.9133], ["O", 0.0695, 0.8789, 0.6846], ["O", 0.3974, 0.2967, 0.8456], ["Y", 0.0971, 0.2176, 0.7768], ["O", 0.7341, 0.2945, 0.7296], ["O", 0.8013, 0.1577, 0.6803], ["O", 0.3753, 0.6574, 0.6371], ["O", 0.4785, 0.9829, 0.6372], ["Y", 0.3026, 0.3153, 0.9367], ["O", 0.1749, 0.9667, 0.8525], ["In", 0.9984, 0.3614, 0.8342], ["O", 0.1511, 0.3459, 0.9584], ["O", 0.294, 0.1814, 0.6893], ["O", 0.035, 0.8251, 0.7477], ["O", 0.5006, 0.4967, 0.7478], ["O", 0.8352, 0.697, 0.6369], ["O", 0.5069, 0.4732, 0.6364], ["O", 0.5228, 0.102, 0.8546], ["O", 0.8216, 0.787, 0.8192], ["O", 0.3825, 0.5469, 0.694], ["O", 0.5612, 0.2357, 0.7843], ["O", 0.5616, 0.9035, 0.7194], ["Y", 0.8003, 0.3554, 0.6858], ["O", 0.2804, 0.1719, 0.7611], ["In", 0.2272, 0.9699, 0.774], ["Y", 0.1968, 0.5262, 0.6658], ["O", 0.7141, 0.0976, 0.8993], ["O", 0.0316, 0.1838, 0.8318], ["O", 0.2752, 0.4008, 0.7926], ["O", 0.4974, 0.9965, 0.9596], ["O", 0.9693, 0.4966, 0.9583], ["Y", 0.5928, 0.7316, 0.816], ["In", 0.6727, 0.9935, 0.9394], ["In", 0.5378, 0.6414, 0.6603], ["O", 0.2222, 0.1769, 0.8999], ["O", 0.1768, 0.846, 0.9622], ["O", 0.4779, 0.6473, 0.8554], ["O", 0.2923, 0.7574, 0.8786], ["O", 0.9875, 0.6907, 0.8433], ["O", 0.3159, 0.1407, 0.6349], ["In", 0.0038, 0.9739, 0.8316], ["O", 0.6755, 0.8497, 0.6399], ["O", 0.2136, 0.7286, 0.6825], ["Y", 0.6125, 0.9805, 0.671], ["O", 0.6645, 0.3339, 0.9598], ["Y", 0.2957, 0.9538, 0.6672], ["Y", 0.527, 0.0929, 0.7328], ["Y", 0.7969, 0.5127, 0.9316], ["O", 0.0188, 0.5113, 0.6381], ["O", 0.5914, 0.5289, 0.8172], ["O", 0.3095, 0.8959, 0.8042], ["O", 0.0004, 0.364, 0.788]]}, "structure_after_r2scan": {"lattice_angstrom": [[9.567, 5.524, 0.0], [-9.567, 5.524, 0.0], [0.0, 0.0, 46.976]], "sites_fractional": [["Ga", 0.0066, 0.5044, 0.5986], ["Ga", 0.1685, 0.8323, 0.595], ["Ga", 0.0023, 0.9983, 0.5943], ["Ga", 0.1708, 0.3354, 0.5984], ["Ga", 0.3425, 0.6675, 0.599], ["Ga", 0.3322, 0.1604, 0.5955], ["Ga", 0.5006, 0.4942, 0.5974], ["Ga", 0.6671, 0.8358, 0.5996], ["Ga", 0.4955, 0.9953, 0.599], ["Ga", 0.679, 0.3366, 0.6006], ["Ga", 0.8332, 0.6722, 0.598], ["Ga", 0.8357, 0.1661, 0.5903], ["N", 0.1745, 0.6655, 0.5837], ["N", 0.3357, 0.9982, 0.5822], ["N", 0.1691, 0.1695, 0.583], ["N", 0.336, 0.4981, 0.5838], ["N", 0.504, 0.8352, 0.5842], ["N", 0.5064, 0.329, 0.5847], ["N", 0.6647, 0.668, 0.5846], ["N", 0.8317, 0.9973, 0.5829], ["N", 0.667, 0.1655, 0.5849], ["N", 0.8381, 0.5043, 0.5851], ["N", 0.9999, 0.8318, 0.582], ["N", 0.0029, 0.3349, 0.5841], ["Ga", 0.1685, 0.6664, 0.5424], ["Ga", 0.3338, 0.9996, 0.5415], ["Ga", 0.1676, 0.168, 0.5417], ["Ga", 0.334, 0.5004, 0.5425], ["Ga", 0.5003, 0.8334, 0.5427], ["Ga", 0.5014, 0.3331, 0.5427], ["Ga", 0.6664, 0.6671, 0.5427], ["Ga", 0.832, 0.9975, 0.5411], ["Ga", 0.6641, 0.1665, 0.5422], ["Ga", 0.8338, 0.5008, 0.543], ["Ga", 0.9997, 0.8322, 0.5413], ["Ga", 0.0026, 0.3358, 0.5417], ["N", 0.0, 0.5, 0.5284], ["N", 0.1667, 0.8333, 0.5284], ["N", 0.0, 0.0, 0.5284], ["N", 0.1667, 0.3333, 0.5284], ["N", 0.3333, 0.6667, 0.5284], ["N", 0.3333, 0.1667, 0.5284], ["N", 0.5, 0.5, 0.5284], ["N", 0.6667, 0.8333, 0.5284], ["N", 0.5, 0.0, 0.5284], ["N", 0.6667, 0.3333, 0.5284], ["N", 0.8333, 0.6667, 0.5284], ["N", 0.8333, 0.1667, 0.5284], ["Ga", 0.0, 0.5, 0.4867], ["Ga", 0.1667, 0.8333, 0.4867], ["Ga", 0.0, 0.0, 0.4867], ["Ga", 0.1667, 0.3333, 0.4867], ["Ga", 0.3333, 0.6667, 0.4867], ["Ga", 0.3333, 0.1667, 0.4867], ["Ga", 0.5, 0.5, 0.4867], ["Ga", 0.6667, 0.8333, 0.4867], ["Ga", 0.5, 0.0, 0.4867], ["Ga", 0.6667, 0.3333, 0.4867], ["Ga", 0.8333, 0.6667, 0.4867], ["Ga", 0.8333, 0.1667, 0.4867], ["N", 0.1667, 0.6667, 0.4731], ["N", 0.3333, 1.0, 0.4731], ["N", 0.1667, 0.1667, 0.4731], ["N", 0.3333, 0.5, 0.4731], ["N", 0.5, 0.8333, 0.4731], ["N", 0.5, 0.3333, 0.4731], ["N", 0.6667, 0.6667, 0.4731], ["N", 0.8333, 1.0, 0.4731], ["N", 0.6667, 0.1667, 0.4731], ["N", 0.8333, 0.5, 0.4731], ["N", 0.0, 0.8333, 0.4731], ["N", 1.0, 0.3333, 0.4731], ["Ga", 0.1667, 0.6667, 0.4314], ["Ga", 0.3333, 1.0, 0.4314], ["Ga", 0.1667, 0.1667, 0.4314], ["Ga", 0.3333, 0.5, 0.4314], ["Ga", 0.5, 0.8333, 0.4314], ["Ga", 0.5, 0.3333, 0.4314], ["Ga", 0.6667, 0.6667, 0.4314], ["Ga", 0.8333, 1.0, 0.4314], ["Ga", 0.6667, 0.1667, 0.4314], ["Ga", 0.8333, 0.5, 0.4314], ["Ga", 0.0, 0.8333, 0.4314], ["Ga", 1.0, 0.3333, 0.4314], ["N", 0.0, 0.5, 0.4178], ["N", 0.1667, 0.8333, 0.4178], ["N", 0.0, 0.0, 0.4178], ["N", 0.1667, 0.3333, 0.4178], ["N", 0.3333, 0.6667, 0.4178], ["N", 0.3333, 0.1667, 0.4178], ["N", 0.5, 0.5, 0.4178], ["N", 0.6667, 0.8333, 0.4178], ["N", 0.5, 0.0, 0.4178], ["N", 0.6667, 0.3333, 0.4178], ["N", 0.8333, 0.6667, 0.4178], ["N", 0.8333, 0.1667, 0.4178], ["Ga", 0.0, 0.5, 0.3761], ["Ga", 0.1667, 0.8333, 0.3761], ["Ga", 0.0, 0.0, 0.3761], ["Ga", 0.1667, 0.3333, 0.3761], ["Ga", 0.3333, 0.6667, 0.3761], ["Ga", 0.3333, 0.1667, 0.3761], ["Ga", 0.5, 0.5, 0.3761], ["Ga", 0.6667, 0.8333, 0.3761], ["Ga", 0.5, 0.0, 0.3761], ["Ga", 0.6667, 0.3333, 0.3761], ["Ga", 0.8333, 0.6667, 0.3761], ["Ga", 0.8333, 0.1667, 0.3761], ["N", 0.1667, 0.6667, 0.3625], ["N", 0.3333, 1.0, 0.3625], ["N", 0.1667, 0.1667, 0.3625], ["N", 0.3333, 0.5, 0.3625], ["N", 0.5, 0.8333, 0.3625], ["N", 0.5, 0.3333, 0.3625], ["N", 0.6667, 0.6667, 0.3625], ["N", 0.8333, 1.0, 0.3625], ["N", 0.6667, 0.1667, 0.3625], ["N", 0.8333, 0.5, 0.3625], ["N", 0.0, 0.8333, 0.3625], ["N", 1.0, 0.3333, 0.3625], ["H", 0.3333, 1.0, 0.3408], ["H", 0.1667, 0.1667, 0.3408], ["H", 0.3333, 0.5, 0.3408], ["H", 0.5, 0.8333, 0.3408], ["H", 0.6667, 0.6667, 0.3408], ["H", 0.6667, 0.1667, 0.3408], ["H", 0.8333, 0.5, 0.3408], ["H", 0.0, 0.8333, 0.3408], ["H", 1.0, 0.3333, 0.3408], ["Ga", 0.9944, 0.5003, 0.9977], ["Ga", 0.1666, 0.8343, 0.0017], ["Ga", 0.9999, 0.0077, 0.9999], ["Ga", 0.1607, 0.336, 0.999], ["Ga", 0.3279, 0.6652, 0.9995], ["Ga", 0.3328, 0.1653, 0.0011], ["Ga", 0.4966, 0.4958, 0.0001], ["Ga", 0.6649, 0.83, 0.0005], ["Ga", 0.4971, 0.9975, 0.0003], ["Ga", 0.6642, 0.3328, 0.9994], ["Ga", 0.8306, 0.669, 0.0008], ["Ga", 0.8292, 0.1652, 0.9998], ["N", 0.1612, 0.6636, 0.0133], ["N", 0.3336, 0.9999, 0.0145], ["N", 0.1679, 0.1725, 0.0135], ["N", 0.3299, 0.4995, 0.0132], ["N", 0.4971, 0.8312, 0.0135], ["N", 0.4995, 0.3326, 0.0141], ["N", 0.662, 0.6634, 0.014], ["N", 0.83, 0.9997, 0.0136], ["N", 0.6635, 0.1659, 0.0134], ["N", 0.8303, 0.5004, 0.0132], ["N", 0.9993, 0.8378, 0.0137], ["N", 0.9946, 0.334, 0.0129], ["Ga", 0.1656, 0.6654, 0.0549], ["Ga", 0.3339, 0.0003, 0.0557], ["Ga", 0.167, 0.1679, 0.055], ["Ga", 0.3328, 0.4998, 0.0548], ["Ga", 0.4995, 0.833, 0.055], ["Ga", 0.5005, 0.3337, 0.0553], ["Ga", 0.6659, 0.666, 0.0553], ["Ga", 0.833, 0.0001, 0.0551], ["Ga", 0.6663, 0.1667, 0.0549], ["Ga", 0.8332, 0.4998, 0.0547], ["Ga", 0.9998, 0.8342, 0.0551], ["Ga", 0.9995, 0.3338, 0.0547], ["N", 0.0, 0.5, 0.0689], ["N", 0.1667, 0.8333, 0.0689], ["N", 0.0, 0.0, 0.0689], ["N", 0.1667, 0.3333, 0.0689], ["N", 0.3333, 0.6667, 0.0689], ["N", 0.3333, 0.1667, 0.0689], ["N", 0.5, 0.5, 0.0689], ["N", 0.6667, 0.8333, 0.0689], ["N", 0.5, 0.0, 0.0689], ["N", 0.6667, 0.3333, 0.0689], ["N", 0.8333, 0.6667, 0.0689], ["N", 0.8333, 0.1667, 0.0689], ["Ga", 0.0, 0.5, 0.1106], ["Ga", 0.1667, 0.8333, 0.1106], ["Ga", 0.0, 0.0, 0.1106], ["Ga", 0.1667, 0.3333, 0.1106], ["Ga", 0.3333, 0.6667, 0.1106], ["Ga", 0.3333, 0.1667, 0.1106], ["Ga", 0.5, 0.5, 0.1106], ["Ga", 0.6667, 0.8333, 0.1106], ["Ga", 0.5, 0.0, 0.1106], ["Ga", 0.6667, 0.3333, 0.1106], ["Ga", 0.8333, 0.6667, 0.1106], ["Ga", 0.8333, 0.1667, 0.1106], ["N", 0.1667, 0.6667, 0.1242], ["N", 0.3333, 1.0, 0.1242], ["N", 0.1667, 0.1667, 0.1242], ["N", 0.3333, 0.5, 0.1242], ["N", 0.5, 0.8333, 0.1242], ["N", 0.5, 0.3333, 0.1242], ["N", 0.6667, 0.6667, 0.1242], ["N", 0.8333, 1.0, 0.1242], ["N", 0.6667, 0.1667, 0.1242], ["N", 0.8333, 0.5, 0.1242], ["N", 0.0, 0.8333, 0.1242], ["N", 1.0, 0.3333, 0.1242], ["Ga", 0.1667, 0.6667, 0.1659], ["Ga", 0.3333, 1.0, 0.1659], ["Ga", 0.1667, 0.1667, 0.1659], ["Ga", 0.3333, 0.5, 0.1659], ["Ga", 0.5, 0.8333, 0.1659], ["Ga", 0.5, 0.3333, 0.1659], ["Ga", 0.6667, 0.6667, 0.1659], ["Ga", 0.8333, 1.0, 0.1659], ["Ga", 0.6667, 0.1667, 0.1659], ["Ga", 0.8333, 0.5, 0.1659], ["Ga", 0.0, 0.8333, 0.1659], ["Ga", 1.0, 0.3333, 0.1659], ["N", 0.0, 0.5, 0.1795], ["N", 0.1667, 0.8333, 0.1795], ["N", 0.0, 0.0, 0.1795], ["N", 0.1667, 0.3333, 0.1795], ["N", 0.3333, 0.6667, 0.1795], ["N", 0.3333, 0.1667, 0.1795], ["N", 0.5, 0.5, 0.1795], ["N", 0.6667, 0.8333, 0.1795], ["N", 0.5, 0.0, 0.1795], ["N", 0.6667, 0.3333, 0.1795], ["N", 0.8333, 0.6667, 0.1795], ["N", 0.8333, 0.1667, 0.1795], ["Ga", 0.0, 0.5, 0.2211], ["Ga", 0.1667, 0.8333, 0.2211], ["Ga", 0.0, 0.0, 0.2211], ["Ga", 0.1667, 0.3333, 0.2211], ["Ga", 0.3333, 0.6667, 0.2211], ["Ga", 0.3333, 0.1667, 0.2211], ["Ga", 0.5, 0.5, 0.2211], ["Ga", 0.6667, 0.8333, 0.2211], ["Ga", 0.5, 0.0, 0.2211], ["Ga", 0.6667, 0.3333, 0.2211], ["Ga", 0.8333, 0.6667, 0.2211], ["Ga", 0.8333, 0.1667, 0.2211], ["N", 0.1667, 0.6667, 0.2348], ["N", 0.3333, 1.0, 0.2348], ["N", 0.1667, 0.1667, 0.2348], ["N", 0.3333, 0.5, 0.2348], ["N", 0.5, 0.8333, 0.2348], ["N", 0.5, 0.3333, 0.2348], ["N", 0.6667, 0.6667, 0.2348], ["N", 0.8333, 1.0, 0.2348], ["N", 0.6667, 0.1667, 0.2348], ["N", 0.8333, 0.5, 0.2348], ["N", 0.0, 0.8333, 0.2348], ["N", 1.0, 0.3333, 0.2348], ["H", 0.3333, 1.0, 0.2565], ["H", 0.1667, 0.1667, 0.2565], ["H", 0.3333, 0.5, 0.2565], ["H", 0.5, 0.8333, 0.2565], ["H", 0.6667, 0.6667, 0.2565], ["H", 0.6667, 0.1667, 0.2565], ["H", 0.8333, 0.5, 0.2565], ["H", 0.0, 0.8333, 0.2565], ["H", 1.0, 0.3333, 0.2565], ["O", 0.1692, 0.3408, 0.638], ["O", 0.6988, 0.3327, 0.6402], ["Y", 0.4423, 0.3563, 0.7868], ["In", 0.1829, 0.7785, 0.8431], ["O", 0.6588, 0.0713, 0.7701], ["Y", 0.5197, 0.0294, 0.8093], ["O", 0.8386, 0.6818, 0.9618], ["O", 0.3952, 0.0038, 0.907], ["In", 0.3493, 0.1178, 0.8761], ["O", 0.2851, 0.9488, 0.7332], ["O", 0.4373, 0.6981, 0.7837], ["O", 0.5365, 0.2955, 0.8991], ["In", 0.2669, 0.5533, 0.874], ["O", 0.659, 0.817, 0.9612], ["In", 0.1527, 0.1628, 0.6553], ["O", 0.1691, 0.2748, 0.7295], ["In", 0.9017, 0.7609, 0.8817], ["O", 0.5903, 0.9094, 0.8324], ["Y", 0.966, 0.3227, 0.9329], ["O", 0.796, 0.3444, 0.8363], ["Y", 0.1165, 0.0311, 0.7212], ["O", 0.3672, 0.4847, 0.9066], ["O", 0.5024, 0.8087, 0.9155], ["O", 0.9898, 0.0122, 0.6322], ["O", 0.1579, 0.8322, 0.6329], ["O", 0.3221, 0.6669, 0.9602], ["O", 0.8571, 0.3937, 0.9036], ["In", 0.8645, 0.7633, 0.7777], ["O", 0.7169, 0.5707, 0.8781], ["O", 0.1605, 0.5666, 0.832], ["O", 0.0805, 0.3569, 0.8779], ["O", 0.0324, 0.9688, 0.7912], ["Y", 0.9927, 0.6727, 0.6589], ["O", 0.2174, 0.6168, 0.7474], ["Y", 0.7756, 0.3282, 0.7753], ["In", 0.217, 0.5513, 0.7892], ["In", 0.4997, 0.1647, 0.9381], ["O", 0.701, 0.7358, 0.6904], ["O", 0.4798, 0.4794, 0.9607], ["O", 0.8895, 0.5792, 0.7014], ["In", 0.9789, 0.2239, 0.7102], ["O", 0.0135, 0.0307, 0.961], ["Y", 0.5233, 0.9154, 0.8758], ["O", 0.0156, 0.4152, 0.696], ["O", 0.7025, 0.7589, 0.753], ["O", 0.5127, 0.1084, 0.6874], ["In", 0.7215, 0.9536, 0.7471], ["In", 0.4966, 0.4649, 0.8719], ["O", 0.3443, 0.1681, 0.962], ["In", 0.3695, 0.3657, 0.7134], ["Y", 0.1106, 0.7026, 0.7234], ["Y", 0.4372, 0.6675, 0.7383], ["O", 0.9311, 0.0777, 0.7448], ["O", 0.5734, 0.417, 0.6955], ["In", 0.4811, 0.6444, 0.9405], ["In", 0.0144, 0.8647, 0.9459], ["O", 0.8017, 0.5431, 0.7813], ["O", 0.9274, 0.9558, 0.8744], ["In", 0.1185, 0.1878, 0.8708], ["Y", 0.7133, 0.5902, 0.7217], ["O", 0.9946, 0.0698, 0.687], ["In", 0.8686, 0.8734, 0.6637], ["Y", 0.772, 0.5389, 0.83], ["O", 0.8205, 0.1588, 0.9601], ["Y", 0.5021, 0.2885, 0.6584], ["Y", 0.29, 0.805, 0.9307], ["In", 0.6936, 0.2583, 0.8782], ["O", 0.0047, 0.7317, 0.9138], ["O", 0.0651, 0.8744, 0.6852], ["O", 0.33, 0.2816, 0.8549], ["Y", 0.0868, 0.2031, 0.7804], ["O", 0.7156, 0.3042, 0.732], ["O", 0.7822, 0.1421, 0.6901], ["O", 0.3753, 0.6591, 0.6373], ["O", 0.4786, 0.9878, 0.6376], ["Y", 0.2871, 0.2969, 0.9381], ["O", 0.1857, 0.9722, 0.8492], ["In", 0.9888, 0.3482, 0.835], ["O", 0.1427, 0.3392, 0.9593], ["O", 0.2926, 0.1756, 0.6891], ["O", 0.0194, 0.8133, 0.7477], ["O", 0.4964, 0.4884, 0.7468], ["O", 0.8338, 0.6962, 0.637], ["O", 0.5047, 0.4702, 0.6363], ["O", 0.5166, 0.1014, 0.8533], ["O", 0.7912, 0.7671, 0.8184], ["O", 0.3818, 0.5491, 0.6937], ["O", 0.5434, 0.2191, 0.7844], ["O", 0.5467, 0.8926, 0.7199], ["Y", 0.7908, 0.3477, 0.6885], ["O", 0.263, 0.1581, 0.7653], ["In", 0.2098, 0.9552, 0.7761], ["Y", 0.1944, 0.526, 0.6657], ["O", 0.7017, 0.09, 0.8996], ["O", 0.0213, 0.1689, 0.83], ["O", 0.2685, 0.3944, 0.7928], ["O", 0.4957, 0.9925, 0.9602], ["O", 0.97, 0.4868, 0.9582], ["Y", 0.5683, 0.7112, 0.8186], ["In", 0.6653, 0.9835, 0.9394], ["In", 0.5374, 0.6401, 0.6597], ["O", 0.2012, 0.1386, 0.9048], ["O", 0.1755, 0.8434, 0.9627], ["O", 0.4665, 0.6384, 0.8588], ["O", 0.2761, 0.7467, 0.8798], ["O", 0.9724, 0.7079, 0.8441], ["O", 0.3127, 0.1388, 0.6347], ["In", 0.9853, 0.9457, 0.8332], ["O", 0.6751, 0.8532, 0.6402], ["O", 0.211, 0.7272, 0.6827], ["Y", 0.604, 0.9739, 0.6725], ["O", 0.6626, 0.3318, 0.9598], ["Y", 0.2907, 0.9521, 0.667], ["Y", 0.5185, 0.0901, 0.7337], ["Y", 0.8076, 0.5119, 0.9336], ["O", 0.0243, 0.5148, 0.6373], ["O", 0.56, 0.4915, 0.8233], ["O", 0.2924, 0.871, 0.8036], ["O", 0.9897, 0.3554, 0.7887]]}, "definitions": "The barrier for holes is the channel's valence edge less the insulator's, and that for electrons is the insulator's conduction edge less the channel's. By our own rule, the glass's valence edge passes over one filled level for every 20 anions, which in oxides usually puts it 0.2 to 0.7 eV under the highest, and with nitrogen can put it further. Its conduction edge passes over up to as many empty levels that are spread over fewer than ten atoms.", "run_times": ["r²SCAN and HSE06 on the channel's crystal (4 atoms): 11 s on 16 vCPUs (Intel Xeon).", "melt, quench and vibrations of the glass with PET-MAD, 6 runs (105 atoms): 1,667 to 2,089 s each on 4 vCPUs (AMD EPYC).", "r²SCAN relaxation of the glass in the DFT code, 6 runs (105 atoms): 110 to 444 s each on 16 vCPUs (AMD EPYC, Intel Xeon).", "levels of the glass in the DFT code, once with HSE06 and twice with dielectric-dependent PBE0, 6 runs (105 atoms): 221 to 501 s each on 16 vCPUs (AMD EPYC, Intel Xeon).", "melt and quench of the insulator on the channel with PET-MAD, 10 runs (287 atoms): 706 to 2,665 s each on 16 vCPUs (AMD EPYC, Intel Xeon).", "r²SCAN relaxation of the stack in the DFT code, 10 runs (377 atoms): 378 to 695 s each on 16 vCPUs (AMD EPYC)."]}